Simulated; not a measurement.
{"formula": "MoTe3", "space_group": "P2_1/c", "property": "relaxed structure and formation energy", "method": {"name": "r²SCAN+rVV10", "program": "dft", "known_error": "On layered crystals in our tests, it missed measured formation enthalpies by 0.08 eV per atom and volumes by 1.9% on average. Its competing phases and elements may have used any of our builds. Put on one zero, their energies agreed within 0.13 meV per atom in nine of ten, but about one magnetic run in fifty ended in another state."}, "notes": ["A learned potential took the relaxation's first steps, and DFT finished it. No distortion of lower symmetry was looked for, except any that an order of spins or orbitals brings, so the crystal may be unstable against one.", "The values with spin–orbit coupling rest on a further run, with no atom moved and the spins started along c. All the others leave it out.", "The hull is built from a list of measured and predicted phases of these elements, in the same method. Most of those were relaxed by a learned potential and then loosely by DFT, which in a few left the potential's cell as it was.", "In our tests the cohesive energies of 22 transition metals missed by 0.4 eV per atom on average, and a compound carries its elements' errors in proportion.", "A label such as Mo1 counts that element's sites, in the structure's order.", "The formation energy is relative to bcc Mo and trigonal Te.", "Our list of phases has no other structure of this formula, so none was compared.", "r²SCAN+rVV10 can choose the wrong magnetic order, or give one to a crystal that really has none."], "caution": "Some of these results are doubtful; see the notes after them.", "values": {"formation_energy_eV_per_atom": -0.172, "energy_above_hull_meV_per_atom": 58, "cohesive_energy_eV_per_atom": 3.55, "band_gap_eV": 0.19, "gap_is_direct": false, "least_direct_gap_eV": 0.21, "density_g_per_cm3": 7.16, "volume_Å3_per_atom": 27.77, "magnetic_order": "antiferromagnetic", "kind_of_order_is_decided_in_this_method": true, "net_moment_μB_per_formula_unit": 0.0, "formation_energy_with_spin_orbit_eV_per_atom": -0.167, "band_gap_with_spin_orbit_eV": 0.14, "dimensions_of_bonding": 2, "is_polar": false, "nearest_neighbours_Å": {"Mo–Te": 2.65}, "neighbours": {"Mo1": "6 Te at 2.70 to 2.85 Å and 3 Mo (1 at 3.07, 1 at 3.08 and 1 at 3.12 Å) [MoTe₆ octahedron, angles 76 to 110°]", "Mo2": "6 Te at 2.65 to 2.89 Å and 2 Mo at 3.07 and 3.08 Å [MoTe₆ octahedron, angles 79 to 111°]", "Te1 and Te2": "2 Mo at 2.85 to 2.89 Å and 2 Te (1 at 2.86 to 2.87 and 1 at 3.30 Å)", "Te3": "3 Mo (1 at 2.65, 1 at 2.70 and 1 at 2.71 Å)", "Te4": "1 Mo at 2.77 Å and 2 Te at 2.86 and 2.87 Å", "Te5 and Te6": "2 Mo at 2.70 to 2.72 Å and 1 Te at 2.86 Å"}, "lowest_mixture_of_other_formulas": [{"formula": "MoTe2", "space_group": "P6_3/mmc", "share_of_atoms": 0.75, "formation_energy_eV_per_atom": -0.306, "structure_is_from": "the Materials Project"}, {"formula": "Te", "share_of_atoms": 0.25}], "energy_above_that_mixture_meV_per_atom": 58}, "structure": {"cell": {"a": 8.119, "b": 10.866, "c": 11.326, "beta": 117.22}, "sites": [["Mo", "4e", 0.0003, -0.0003, 0.1377], ["Mo", "4e", 0.0293, 0.743, 0.5097], ["Te", "4e", 0.1841, 0.1223, 0.3875], ["Te", "4e", 0.1831, 0.1213, 0.7317], ["Te", "4e", 0.2668, 0.0996, 0.088], ["Te", "4e", 0.2753, 0.5609, 0.0887], ["Te", "4e", 0.2843, 0.6613, 0.4382], ["Te", "4e", 0.2848, 0.6628, 0.7501]], "relaxed_in": "r²SCAN+rVV10", "before_relaxation": {"source": "a guess, made by putting other elements into another crystal's structure, and relaxing or resizing it with learned potentials", "space_group": "P2_1/c", "cell": {"a": 8.39, "b": 10.95, "c": 11.26, "beta": 116.27}, "sites": [["Mo", "4e", 0.0003, 0.0001, 0.1349], ["Mo", "4e", 0.0332, 0.7379, 0.511], ["Te", "4e", 0.1672, 0.1225, 0.3871], ["Te", "4e", 0.1672, 0.1221, 0.7225], ["Te", "4e", 0.2597, 0.1038, 0.0856], ["Te", "4e", 0.2695, 0.5641, 0.0879], ["Te", "4e", 0.2758, 0.66, 0.4358], ["Te", "4e", 0.277, 0.66, 0.7465]]}}, "notes_on_the_results": {"notes": ["Through its 6 Te, Mo1 shares edges with 3 Mo, and corners with 2 Mo (Mo–Te–Mo 120°). Through its 6 Te, Mo2 shares edges with 2 Mo, and corners with 2 Mo (Mo–Te–Mo 120°).", "The strongest bonds, judged by their lengths, form layers, and the shortest contact between those is Te–Te at 3.85 Å.", "The relaxed crystal is itself among the listed phases, one built by analogy with a form of CrTe₃.", "The band gap is indirect, from a point near k = (0.24, 0.07, −0.04) to Γ. At their nearest, the two edges' k-points lie 0.21 Å⁻¹ apart. The least direct gap lies at Γ. Here k is in the reciprocal axes of the conventional cell.", "Spin–orbit coupling changes the gap by at most a third, and on average narrows the direct gaps by under a third of the least one, so the bands are taken not to be inverted by it. Its band edges weren't searched for again with spin–orbit coupling, so its gap with that may be too wide.", "Calculated moments can open a gap as narrow as this crystal's in one that is really a metal, as r²SCAN's do in TaSe₂, though a real gap may also be wider."]}, "run_times": {"relaxation_and_ground_state": ["The learned potential PET-MAD, first guess at the structure, which DFT may not use (32 atoms): 10 s on 4 vCPUs (AMD EPYC).", "r²SCAN+rVV10 single point, 17 runs: from 16 s (32 atoms, 40 k-points, light settings) to 1.9 min (64 atoms, 24 k-points, spin-polarised, light settings) on 16 vCPUs (AMD EPYC), summing to 17 min.", "r²SCAN+rVV10 relaxation, 4 runs (32 atoms, spin-polarised): from 72 s (48 k-points, 2 steps) to 3.4 min (48 k-points, 9 steps) on 16 vCPUs (AMD EPYC), summing to 8.5 min.", "r²SCAN+rVV10 single point with band energies, 4 runs (32 atoms, spin-polarised): from 57 s (20 k-points, bands at 13 k-points) to 4.7 min (48 k-points, bands at 97 k-points) on 16 vCPUs (AMD EPYC), summing to 9.5 min.", "r²SCAN+rVV10+SOC single point with band energies (32 atoms, 20 k-points, bands at 13 k-points): 3.4 min on 16 vCPUs (AMD EPYC).", "Together these used 10 vCPU-hours."]}}